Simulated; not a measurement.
{"subject": "3C-SiC with V on 3.12% of the C sites (1.5×10²¹ cm⁻³)", "series": ["Dopants on 3.12% of the C sites of 3C-SiC (1.5×10²¹ cm⁻³)", "V on C in 3C-SiC"], "host": {"name": "3C-SiC", "space_group": "F-43m", "conventional_vectors_ang": {"a": [4.357, 0.0, 0.0], "b": [0.0, 0.0, 4.357], "c": [0.0, -4.357, 0.0]}, "about": "Its lattice was relaxed beforehand in our DFT code, with r²SCAN.", "conduction_edge_at": "X", "valence_edge_at": "Γ"}, "cell": {"about": "One neutral dopant in a periodic cell with the undoped lattice, so the dopants form an ordered array, all of them substitutional, with no pairs, clusters or compensating defects. It doesn't show whether so much can be dissolved, or how much of it would be active in a real sample. In particular, one neutral dopant can't form a negative DX centre by taking another's electron.", "formula": "Si32C31V", "nearest_dopants_apart_ang": 8.7, "vectors_ang": [[8.713, 0.0, 0.0], [0.0, 8.713, 0.0], [0.0, 0.0, 8.713]]}, "structure": {"method": "r²SCAN in VASP 6.6.1 (our patched build), on a k-mesh of 3×3×3, through Γ, with our own optimiser. PBEsol first relaxed 6 starts with no symmetry in a cell of 64 atoms: the dopant on its site, with its neighbours moved out or in, with a bond broken in either of two ways, and shaken. r²SCAN then relaxed the lowest few there, each with the symmetry that it nearly had, and the best once more with no symmetry and a bond stretched. A form with less symmetry is taken only if it's lower by about 0.03 eV. In r²SCAN, a dopant whose valence differs from the replaced atom's began with a moment, and unless one is given lost it, or was lower without it. A hybrid's own relaxation, which wasn't run, might trap a carrier that this leaves free.", "site": "C site, beside 4 Si", "point_group": "3m", "keeps_the_site's_symmetry": false, "dopant's_move_ang": 1.33, "bonds_ang": ["C 2.169", "C 2.169", "C 2.169", "Si 2.200", "Si 2.200", "Si 2.200", "Si 2.578", "Si 2.578", "Si 2.578", "Si 2.964"], "moment_bohr_magnetons": 2.96, "the_replaced_atom's_bonds_ang": ["Si 1.887", "Si 1.887", "Si 1.887", "Si 1.887"], "atoms_near_the_dopant_ang": ["V 0.000 0.000 0.000", "C 0.799 1.426 -1.426", "C -1.426 -0.799 -1.426", "C -1.426 1.426 0.799", "Si -0.382 0.382 2.132", "Si -0.382 -2.132 -0.382", "Si 2.132 0.382 -0.382", "Si -0.301 0.301 -2.543", "Si -0.301 2.543 -0.301", "Si -2.543 0.301 -0.301", "Si 1.711 -1.711 1.711", "C 3.044 -0.791 -1.463", "C 0.791 1.463 3.044", "C 0.791 -3.044 -1.463", "C 3.044 1.463 0.791", "C -1.463 -0.791 3.044", "C -1.463 -3.044 0.791", "Si 1.864 2.486 1.864", "Si 1.864 -1.864 -2.486", "Si -2.486 -1.864 1.864", "C 0.786 -0.786 -3.588", "C 0.786 3.588 0.786", "C -3.588 -0.786 0.786", "Si 1.877 2.507 -2.507", "Si -2.507 -1.877 -2.507", "Si -2.507 2.507 1.877", "C -3.573 1.409 -1.409", "C -1.409 1.409 -3.573", "C -1.409 3.573 -1.409", "C 0.743 -2.904 2.904", "C 2.904 -0.743 2.904", "C 2.904 -2.904 0.743"], "other_forms": [{"energy_over_it_eV": 2.63, "site": "C site, beside 4 Si", "point_group": "-43m", "keeps_the_site's_symmetry": true, "dopant's_move_ang": 0.0, "bonds_ang": ["Si 2.229", "Si 2.229", "Si 2.229", "Si 2.229"], "moment_bohr_magnetons": 0.85}]}, "lattice_strain": {"method": "r²SCAN in VASP 6.6.1 (our patched build): the doped cell's stress, less the undoped cell's and corrected for the plane waves' cutoff and the forces left on its atoms, over the host's stiffness. This is the strain that would free the cell, to first order, averaged over the dopant's orientations. It includes the free carriers' own effect. The bands below are at the undoped lattice, and the gap's further change is the undoped host's under this strain, in r²SCAN.", "known_error": "Against measured lattices, for 17 dopants in Si, Ge, diamond, GaAs, GaSb and two oxides, the median error in the strain over the dopants' density was 0.25 Å³, or 9%, with every sign right, which passed our check. In those oxides, Nb's in SrTiO₃ was 1% too large, and Sn's in In₂O₃ 37% too small. It has no layered host. ", "mean_linear_strain_percent": 0.519, "linear_strain_over_the_dopants'_density_ang3": 3.43, "gap's_further_change_eV": 0.01}, "bands": {"method": "Each method is a self-consistent run in VASP 6.6.1 (our patched build) on the structure above, with a Gaussian smearing of 0.08 eV and no spin–orbit coupling. Our own script unfolds its orbitals by projecting them on the host's Bloch states. A doped cell's band edge is where most of the weight of the host's edge state has gone, so the dopant's own states may lie in the gap beyond it. Where the dopant splits degenerate states, an edge or valley is the mean of those that fold onto one k-point of the cell. Changes are from the same cell with no dopant, and an edge's own shift is against the mean potential at the cores of the host's atoms beyond the dopant's neighbours. A share on an atom is that of the weight within all the atoms' spheres. Carriers count as free where over half of their orbital (or 35%, if that gives a whole number of them) lies on the host's few states nearest the edge, or nearly all on its nearest dozen, and the edge itself holds some. Two filled orbitals that share one such state evenly count as one. The plane waves reach 430 eV, with the PAW files C_GW, Si_GW and V_sv. Levels are from the doped cell's valence edge, and their ranges are over the k-points that were run. The dopant's own are the states with over a quarter of their weight on it, within the energies that were looked at. For these levels, an edge that isn't well defined is taken as the undoped cell's, aligned by the potential at the cores, or, in a cell with no free carriers or partly filled band, as its lowest empty level, if that is higher.", "known_error": "Which of a dopant's carriers are bound, and its own levels, weren't checked against measurements, and one dopant in a cell can't be a mixture of charge states. Mo on 6.25% of In₂O₃'s In sites has no free electrons here in HSE06, though measured Mo-doped films have 2 to 5×10²⁰ cm⁻³. In our tests on F in ZnO and Al in Si, a cutoff of 620 eV with finer grids moved the meta-GGAs' change of gap, Fermi level and mass by at most 1%. For Al in 54 atoms of Si, a finer k-mesh moved HSE06's by 3%, 1% and under 1%. The array's shape matters. For 147 dopants in two shapes of cell, scaled to one concentration, r²SCAN's change of gap differed by a median of 0.012 eV (28% of it), and for one in ten by over 0.04 eV, or more than its own size. ", "HSE06, a screened hybrid": {"k_mesh": "2×2×2, shifted off Γ", "spin": "It was started with a moment, and the array's moments are all parallel. An edge's level is the two spins' mean.", "outcome": "It gives no free carriers.", "moment_bohr_magnetons": {"cell": 3.0, "in_the_dopant's_sphere": 1.77, "in_its_neighbours'": 0.04}, "undoped_gap_eV": 2.223, "conduction_edge": {"note": "It isn't well defined, since the dopant spreads its weight over levels that lie well apart.", "split_in_the_majority_spin_between": [{"shift_eV": -1.134, "weight_percent": 13}, {"shift_eV": -0.975, "weight_percent": 25}, {"shift_eV": 0.494, "weight_percent": 38}, {"shift_eV": 0.708, "weight_percent": 17}]}, "valence_edge": {"note": "It isn't well defined, since the dopant spreads its weight over levels that lie well apart.", "split_in_the_majority_spin_between": [{"shift_eV": -0.332, "weight_percent": 63}, {"shift_eV": 0.5, "weight_percent": 24}]}, "gap_between_the_cell's_filled_and_empty_bands_at_the_k_points_run_eV": 0.606, "conduction_band_at_the_level_that_one_electron_for_each_dopant_would_reach": {"slope_over_the_undoped_band's": 0.83, "at_each_pair_of_k_points": [0.87, 0.8], "with_only_the_seven_nearest_put_down_to_the_array": 0.82, "with_the_array's_own_slowing": 0.66, "weight_kept_percent": 67, "on_the_dopant_percent": 16.0, "mostly_in_its_shell": "d", "on_the_replaced_atom_when_undoped_percent": 0.9}, "impurity_bands_in_the_gap": [{"spin": "majority", "range_at_its_few_k_points_eV": [0.18, 0.5], "on_the_dopant_percent": 46, "on_its_neighbours_percent": 18, "can_hold_electrons": 2}, {"spin": "minority", "range_at_its_few_k_points_eV": [0.71, 1.07], "on_the_dopant_percent": 40, "on_its_neighbours_percent": 27, "can_hold_electrons": 1}, {"spin": "minority", "range_at_its_few_k_points_eV": [0.96, 1.07], "on_the_dopant_percent": 40, "on_its_neighbours_percent": 25, "can_hold_electrons": 1}, {"spin": "majority", "range_at_its_few_k_points_eV": [1.09, 1.53], "on_the_dopant_percent": 62, "on_its_neighbours_percent": 7, "can_hold_electrons": 3}], "dopant's_own_levels": [{"shell": "d", "lies": "in the gap", "spin": "majority", "mean_eV": 0.35, "range_eV": [0.18, 0.48], "filled_percent": 100, "on_the_dopant_percent": 46}, {"shell": "d", "lies": "in the gap", "spin": "minority", "mean_eV": 0.71, "range_eV": [0.71, 0.71], "filled_percent": 100, "on_the_dopant_percent": 40}, {"shell": "d", "lies": "in the gap", "spin": "minority", "mean_eV": 1.03, "range_eV": [1.01, 1.05], "filled_percent": 100, "on_the_dopant_percent": 40}, {"shell": "d", "lies": "in the gap", "spin": "majority", "mean_eV": 1.37, "range_eV": [1.13, 1.5], "filled_percent": 100, "on_the_dopant_percent": 62}, {"shell": "d", "lies": "in the conduction band", "spin": "minority", "mean_eV": 4.09, "range_eV": [3.96, 4.2], "filled_percent": 0, "on_the_dopant_percent": 42}], "energies_looked_at_eV": [-1.4, 5.7], "notes": ["Its k-mesh is too coarse to give a wide band's mean level or filling, and may part one such band into several entries."]}, "r²SCAN, a meta-GGA": {"k_mesh": "6×6×6, shifted off Γ", "spin": "It was started with a moment, and the array's moments are all parallel. An edge's level is the two spins' mean.", "outcome": "The dopant mixes so strongly with the host's conduction band that its electrons are neither clearly free nor clearly bound, so they are given no number, Fermi level or mass.", "moment_bohr_magnetons": {"cell": 2.99, "in_the_dopant's_sphere": 1.62, "in_its_neighbours'": 0.07}, "undoped_gap_eV": 1.72, "conduction_edge": {"note": "It isn't well defined, since the dopant spreads its weight over levels that lie well apart.", "split_in_the_majority_spin_between": [{"shift_eV": -0.726, "weight_percent": 16}, {"shift_eV": -0.586, "weight_percent": 36}, {"shift_eV": 0.595, "weight_percent": 28}, {"shift_eV": 0.747, "weight_percent": 14}]}, "valence_edge": {"note": "It isn't well defined, since the dopant spreads its weight over levels that lie well apart.", "split_in_the_majority_spin_between": [{"shift_eV": -0.313, "weight_percent": 65}, {"shift_eV": 0.508, "weight_percent": 22}]}, "gap_between_the_cell's_filled_and_empty_bands_at_the_k_points_run_eV": 0.062, "conduction_band_at_the_level_that_one_electron_for_each_dopant_would_reach": {"slope_over_the_undoped_band's": 0.79, "at_each_pair_of_k_points": [0.83, 0.76], "with_only_the_seven_nearest_put_down_to_the_array": 0.77, "with_the_array's_own_slowing": 0.59, "weight_kept_percent": 58, "on_the_dopant_percent": 22.0, "mostly_in_its_shell": "d", "on_the_replaced_atom_when_undoped_percent": 0.9}, "impurity_bands_in_the_gap": [{"spin": "majority", "mean_eV": 0.36, "range_eV": [0.18, 0.51], "filled_percent": 100, "on_the_dopant_percent": 46, "on_its_neighbours_percent": 18, "can_hold_electrons": 2}, {"spin": "minority", "mean_eV": 0.77, "range_eV": [0.57, 0.9], "filled_percent": 100, "on_the_dopant_percent": 42, "on_its_neighbours_percent": 24, "can_hold_electrons": 2}, {"spin": "majority", "mean_eV": 1.35, "range_eV": [0.99, 1.54], "filled_percent": 100, "on_the_dopant_percent": 62, "on_its_neighbours_percent": 7, "can_hold_electrons": 3}], "dopant's_own_levels": [{"shell": "d", "lies": "in the gap", "spin": "majority", "mean_eV": 0.36, "range_eV": [0.18, 0.51], "filled_percent": 100, "on_the_dopant_percent": 46}, {"shell": "d", "lies": "in the gap", "spin": "minority", "mean_eV": 0.77, "range_eV": [0.57, 0.9], "filled_percent": 100, "on_the_dopant_percent": 42}, {"shell": "d", "lies": "in the gap", "spin": "majority", "mean_eV": 1.36, "range_eV": [1.0, 1.54], "filled_percent": 100, "on_the_dopant_percent": 62}, {"shell": "d", "lies": "in the conduction band", "spin": "minority", "mean_eV": 3.49, "range_eV": [2.0, 5.19], "filled_percent": 0, "on_the_dopant_percent": 37}, {"shell": "d", "lies": "in the conduction band", "spin": "majority", "mean_eV": 3.93, "range_eV": [3.24, 4.45], "filled_percent": 0, "on_the_dopant_percent": 32}], "energies_looked_at_eV": [-1.3, 5.2]}, "TASK, a meta-GGA made for band gaps": {"k_mesh": "6×6×6, shifted off Γ", "spin": "It was started with a moment, and the array's moments are all parallel. An edge's level is the two spins' mean.", "outcome": "It gives no free carriers.", "moment_bohr_magnetons": {"cell": 3.0, "in_the_dopant's_sphere": 1.83, "in_its_neighbours'": 0.03}, "undoped_gap_eV": 1.99, "conduction_edge": {"note": "It isn't well defined, since the dopant spreads its weight over levels that lie well apart.", "split_in_the_majority_spin_between": [{"shift_eV": -0.854, "weight_percent": 15}, {"shift_eV": -0.748, "weight_percent": 32}, {"shift_eV": 0.54, "weight_percent": 32}, {"shift_eV": 0.739, "weight_percent": 14}]}, "valence_edge": {"note": "It isn't well defined, since the dopant spreads its weight over levels that lie well apart.", "split_in_the_majority_spin_between": [{"shift_eV": -0.36, "weight_percent": 36}, {"shift_eV": -0.31, "weight_percent": 26}, {"shift_eV": 0.453, "weight_percent": 25}]}, "gap_between_the_cell's_filled_and_empty_bands_at_the_k_points_run_eV": 0.233, "conduction_band_at_the_level_that_one_electron_for_each_dopant_would_reach": {"slope_over_the_undoped_band's": 0.79, "at_each_pair_of_k_points": [0.83, 0.76], "with_only_the_seven_nearest_put_down_to_the_array": 0.77, "with_the_array's_own_slowing": 0.62, "weight_kept_percent": 60, "on_the_dopant_percent": 21.0, "mostly_in_its_shell": "d", "on_the_replaced_atom_when_undoped_percent": 0.9}, "impurity_bands_in_the_gap": [{"spin": "majority", "mean_eV": 0.29, "range_eV": [0.1, 0.45], "filled_percent": 100, "on_the_dopant_percent": 47, "on_its_neighbours_percent": 17, "can_hold_electrons": 2}, {"spin": "minority", "mean_eV": 0.95, "range_eV": [0.75, 1.1], "filled_percent": 100, "on_the_dopant_percent": 40, "on_its_neighbours_percent": 26, "can_hold_electrons": 2}, {"spin": "majority", "mean_eV": 1.45, "range_eV": [1.14, 1.61], "filled_percent": 100, "on_the_dopant_percent": 63, "on_its_neighbours_percent": 6, "can_hold_electrons": 3}], "dopant's_own_levels": [{"shell": "d", "lies": "in the gap", "spin": "majority", "mean_eV": 0.29, "range_eV": [0.1, 0.45], "filled_percent": 100, "on_the_dopant_percent": 47}, {"shell": "d", "lies": "in the gap", "spin": "minority", "mean_eV": 0.95, "range_eV": [0.75, 1.1], "filled_percent": 100, "on_the_dopant_percent": 40}, {"shell": "d", "lies": "in the gap", "spin": "majority", "mean_eV": 1.46, "range_eV": [1.14, 1.61], "filled_percent": 100, "on_the_dopant_percent": 64}, {"shell": "d", "lies": "in the conduction band", "spin": "minority", "mean_eV": 4.01, "range_eV": [2.3, 5.86], "filled_percent": 0, "on_the_dopant_percent": 37}, {"shell": "d", "lies": "in the conduction band", "spin": "majority", "mean_eV": 4.3, "range_eV": [3.57, 4.81], "filled_percent": 0, "on_the_dopant_percent": 32}], "energies_looked_at_eV": [-1.3, 5.5]}, "LAK, a meta-GGA made for gaps and bonding": {"k_mesh": "6×6×6, shifted off Γ", "spin": "It was started with a moment, and the array's moments are all parallel. An edge's level is the two spins' mean.", "outcome": "It gives no free carriers.", "moment_bohr_magnetons": {"cell": 3.0, "in_the_dopant's_sphere": 1.64, "in_its_neighbours'": 0.06}, "undoped_gap_eV": 2.134, "conduction_edge": {"note": "It isn't well defined, since the dopant spreads its weight over levels that lie well apart.", "split_in_the_majority_spin_between": [{"shift_eV": -0.982, "weight_percent": 14}, {"shift_eV": -0.869, "weight_percent": 30}, {"shift_eV": 0.471, "weight_percent": 35}, {"shift_eV": 0.608, "weight_percent": 16}]}, "valence_edge": {"note": "It isn't well defined, since the dopant spreads its weight over levels that lie well apart.", "split_in_the_majority_spin_between": [{"shift_eV": -0.3, "weight_percent": 67}, {"shift_eV": 0.596, "weight_percent": 20}]}, "gap_between_the_cell's_filled_and_empty_bands_at_the_k_points_run_eV": 0.335, "impurity_bands_in_the_gap": [{"spin": "majority", "mean_eV": 0.45, "range_eV": [0.27, 0.6], "filled_percent": 100, "on_the_dopant_percent": 46, "on_its_neighbours_percent": 19, "can_hold_electrons": 2}, {"spin": "minority", "mean_eV": 0.88, "range_eV": [0.69, 1.01], "filled_percent": 100, "on_the_dopant_percent": 42, "on_its_neighbours_percent": 25, "can_hold_electrons": 2}, {"spin": "majority", "mean_eV": 1.44, "range_eV": [1.15, 1.6], "filled_percent": 100, "on_the_dopant_percent": 63, "on_its_neighbours_percent": 7, "can_hold_electrons": 3}], "dopant's_own_levels": [{"shell": "d", "lies": "in the gap", "spin": "majority", "mean_eV": 0.45, "range_eV": [0.27, 0.59], "filled_percent": 100, "on_the_dopant_percent": 46}, {"shell": "d", "lies": "in the gap", "spin": "minority", "mean_eV": 0.88, "range_eV": [0.69, 1.01], "filled_percent": 100, "on_the_dopant_percent": 42}, {"shell": "d", "lies": "in the gap", "spin": "majority", "mean_eV": 1.44, "range_eV": [1.15, 1.6], "filled_percent": 100, "on_the_dopant_percent": 63}, {"shell": "d", "lies": "in the conduction band", "spin": "minority", "mean_eV": 3.82, "range_eV": [2.19, 5.56], "filled_percent": 0, "on_the_dopant_percent": 38}, {"shell": "d", "lies": "in the conduction band", "spin": "majority", "mean_eV": 4.2, "range_eV": [3.56, 4.74], "filled_percent": 0, "on_the_dopant_percent": 32}], "energies_looked_at_eV": [-1.3, 5.6]}, "agreement": "The methods that give one agree on the number of free carriers."}, "run_times": ["PBEsol relaxation of a doped cell in VASP, 6 runs (64 atoms): 454 to 2,871 s each on 8 vCPUs (AMD EPYC, Intel Xeon).", "r²SCAN relaxation of a doped cell in VASP, 4 runs (64 atoms): 489 to 1,083 s each on 16 vCPUs (Intel Xeon).", "r²SCAN relaxation of a doped cell in VASP (64 atoms): 1,504 s on 32 vCPUs (Intel Xeon).", "r²SCAN stress of the doped cell in VASP (64 atoms): 1,363 s on 32 vCPUs (AMD EPYC).", "r²SCAN stress of the undoped cell in VASP (64 atoms): 583 s on 8 vCPUs (AMD EPYC).", "r²SCAN bands of the doped cell in VASP (64 atoms): 1,563 s on 32 vCPUs (AMD EPYC).", "r²SCAN bands of the undoped cell in VASP (64 atoms): 309 s on 32 vCPUs (AMD EPYC).", "TASK bands of the doped cell in VASP (64 atoms): 1,137 s on 32 vCPUs (AMD EPYC).", "TASK bands of the undoped cell in VASP (64 atoms): 179 s on 32 vCPUs (AMD EPYC).", "LAK bands of the doped cell in VASP (64 atoms): 904 s on 32 vCPUs (Intel Xeon).", "LAK bands of the undoped cell in VASP (64 atoms): 204 s on 32 vCPUs (AMD EPYC).", "HSE06 bands of the doped cell in VASP (64 atoms): 1,527 s on 32 vCPUs (Intel Xeon).", "HSE06 bands of the undoped cell in VASP (64 atoms): 603 s on 32 vCPUs (AMD EPYC)."]}